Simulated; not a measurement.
{"formula": "C", "space_group": "Fd-3m", "property": "an insulator's quasiparticle gap, as photoemission measures it", "method": {"name": "G₀W₀, starting from the crystal as relaxed in r²SCAN", "program": "dft", "settings": {"start": "PBE"}, "as_run": ["G₀W₀ from PBE, by the DFT code, on the structure that r²SCAN relaxed in the DFT code, with the screening's full dependence on frequency and without spin–orbit coupling or phonons."], "by_quantity": ["band gap, least direct gap: G₀W₀ from PBE"], "in_general": "One step of many-body perturbation theory corrects a starting functional's band edges for screened exchange and correlation. Excitons, phonons and spin–orbit coupling, which usually lower absorption edges, are left out. Started from r²SCAN it averaged 0.1 eV above 24 simple solids' measured gaps, and started from HSE06 0.3, scattering by 0.2. From r²SCAN, shallow filled d levels left gaps too narrow, by 1.4 eV in CuCl and 0.5 in ZnO, probably partly because our basis is incomplete. The DFT code calculates the quasiparticle levels. Our own scripts extrapolate them in plane waves and k-points, interpolate the corrections onto the crystal's denser bands, and for heavy atoms may estimate spin–orbit coupling from its effect in r²SCAN.", "caveats": ["One step of GW depends on its start. From PBE it usually leaves gaps too narrow, most with shallow filled d levels, or where it more than doubles PBE's gap."]}, "notes": ["G₀W₀ from PBE, by the DFT code, on the structure that r²SCAN relaxed in the DFT code, with the screening's full dependence on frequency and without spin–orbit coupling or phonons."], "values": {"band_gap_by_G₀W₀_from_PBE_in_eV": 5.63, "least_direct_gap_by_G₀W₀_from_PBE_in_eV": 7.46, "excess_of_the_least_direct_gap_over_the_band_gap_by_G₀W₀_from_PBE_in_eV": 1.83}, "structure": {"origin_choice": 2, "cell": {"a": 3.56}, "sites": [["C", "8a", 0.125, 0.125, 0.125]], "relaxed_in": "r²SCAN", "starting_structure": "a measured one from the Crystallography Open Database"}, "notes_on_the_results": {"notes": ["Band gap by G₀W₀: 5.63 eV, indirect, from Γ to a point near k = (0.75, 0, 0). The least direct gap is 7.46 eV, at Γ. Here k is in the reciprocal axes of the conventional cell.", "In PBE, G₀W₀'s two edge states lie 4.15 eV apart. With bare exact exchange in place of PBE's exchange and correlation they would lie 12.0 eV apart, so screening takes back 6.3 eV. The quasiparticles' weights Z are 0.83 at the top and 0.84 at the bottom.", "Convergence: 512 k-points, with the screening and the empty bands cut off at 100 eV, give an unconverged 5.28 eV. Extrapolating the mesh, from 216 and 512 points, changes that by +0.01 eV. Extrapolating the basis, by runs with harder PAW files and cutoffs of up to 600 eV on a coarser mesh, changes it by +0.34 eV. The numerical error is about ±0.06 eV, mostly from the basis."], "on_the_method": {"caveats": ["The numerical error is about ±0.06 eV, mostly from the basis."], "uncertainty_of_the_calculation": {"band gap": "0.06 eV"}}}, "run_times": {"this_calculation": ["G₀W₀@PBE quasiparticle energies with their ground state, 6 runs (2 atoms): from 1 s (3×3×3 k-mesh, 30 bands, 100 eV screening cutoff) to 10 s (8×8×8 k-mesh, 30 bands, 100 eV screening cutoff) on 4 vCPUs (AMD EPYC), summing to 23 s.", "r²SCAN single point with band energies (2 atoms, 9×9×9 k-mesh, bands at 12 k-points): 1 s on 4 vCPUs (Intel Xeon).", "Together these used 96 vCPU-seconds."]}}